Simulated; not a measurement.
{"formula": "Y4AgBiS8", "space_group": "R3m", "property": "phonon spectrum", "method": {"name": "harmonic phonons by finite displacements in r²SCAN+rVV10", "program": "The DFT code for the forces and phonopy 4.13 for the interpolation, with our own scripts for the force constants and sums", "known_error": "In our tests of r²SCAN on insulators without moments, the highest optical frequency at Γ, without any longitudinal shift, was typically 1.3% from the measured one (91 crystals) and the entropy at 298 K 1.2% (62), with nine in ten within about 6 and 4%, but one soft polar mode was 30% too low."}, "notes": ["The force constants are from frozen waves at 4 distinct wavevectors, on a superlattice that is at least 15 Å across.", "The LO–TO splitting is from Born charges and ε∞ found by perturbation theory with r²SCAN.", "The optical frequencies at Γ are without the shift of the longitudinal modes.", "The sums over the modes are given whether or not the crystal survives to each temperature, and leave out anharmonicity and thermal expansion.", "An instability between the calculated wavevectors could be missed, as could a weak one to a uniform strain.", "The Debye temperature is that of a Debye spectrum with the same mean frequency, and can lie far from the usual one, which rests on the sound waves.", "The dispersion's lines are in the reciprocal axes of the conventional cell, and run from Γ up to the wave that doubles the primitive cell. A point with * is interpolated, which is least sure for the lowest branches, and can make a real mode imaginary. At ζ = 0 the longitudinal modes have their shift for that direction.", "Wavevectors q are in the reciprocal axes of the conventional cell.", "The vibrations are calculated without spin–orbit coupling, which can shift them with such heavy atoms.", "The remaining notes are on the crystal's structure and ground state.", "r²SCAN+rVV10 puts Cu's and Ag's filled d levels too high, so such a compound's gap is typically 0.6 to 1.1 eV too narrow, and can close.", "With spin–orbit coupling a gap in r²SCAN+rVV10 is usually too narrow, so it needn't be nearer the real one than the gap without."], "values": {"has_imaginary_modes": false, "highest_frequency_cm-1": 355, "optical_frequencies_at_gamma_cm-1": [48, 48, 57, 61, 61, 65, 92, 94, 94, 100, 100, 149, 163, 163, 174, 174, 177, 198, 198, 200, 208, 208, 208, 210, 210, 215, 233, 233, 247, 256, 256, 281, 281, 284, 299, 309, 309, 311, 347], "highest_longitudinal_frequency_at_gamma_cm-1": 352, "frequencies_at_zone_boundary_cm-1": {"q = (1/2, 0, 1/2)": [33, 34, 46, 53, 54, 60, 67, 73, 75, 92, 101, 114, 118, 125, 137, 139, 144, 161, 169, 181, 190, 199, 205, 210, 211, 214, 216, 223, 225, 230, 246, 254, 256, 265, 276, 277, 293, 298, 307, 312, 344, 346], "q = (0, 0, 3/2)": [34, 34, 47, 47, 52, 69, 69, 70, 87, 94, 94, 108, 108, 115, 127, 142, 142, 174, 174, 196, 197, 197, 205, 207, 207, 211, 221, 221, 221, 234, 234, 258, 258, 258, 275, 275, 294, 303, 307, 307, 337, 355], "q = (0, 1/2, 1)": [40, 41, 47, 50, 61, 66, 73, 78, 85, 92, 104, 117, 119, 123, 138, 142, 146, 152, 171, 171, 187, 198, 206, 208, 211, 217, 222, 222, 228, 230, 250, 254, 260, 264, 275, 279, 293, 298, 306, 306, 336, 346]}, "dispersion_cm-1": {"(ζ, 0, 0)": {"ζ = 0": [0, 0, 0, 48, 48, 57, 61, 62, 65, 92, 94, 94, 100, 100, 149, 163, 164, 174, 177, 177, 198, 200, 200, 208, 208, 210, 210, 215, 233, 233, 246, 247, 256, 260, 281, 284, 289, 299, 309, 311, 347, 347], "ζ = 3/4*": [34, 44, 46, 56, 58, 61, 71, 72, 78, 88, 95, 104, 113, 115, 140, 142, 154, 167, 168, 183, 196, 197, 205, 205, 209, 214, 217, 222, 230, 233, 239, 254, 258, 262, 276, 279, 291, 304, 307, 309, 339, 348], "ζ = 3/2": [40, 41, 47, 50, 61, 66, 73, 78, 85, 92, 104, 117, 119, 123, 138, 142, 146, 152, 171, 171, 187, 198, 206, 208, 211, 217, 222, 222, 228, 230, 250, 254, 260, 264, 275, 279, 293, 298, 306, 306, 336, 346]}, "(ζ, ζ, 0)": {"ζ = 0": [0, 0, 0, 48, 48, 57, 61, 62, 65, 92, 94, 94, 100, 100, 149, 163, 164, 174, 177, 177, 198, 200, 200, 208, 208, 210, 210, 215, 233, 233, 246, 247, 256, 260, 281, 284, 289, 299, 309, 311, 347, 347], "ζ = 1/3*": [36, 48, 50, 55, 58, 65, 70, 76, 84, 85, 105, 113, 118, 128, 131, 144, 152, 157, 163, 174, 182, 203, 205, 208, 211, 218, 220, 225, 226, 228, 248, 255, 260, 265, 276, 277, 290, 298, 308, 310, 339, 344], "ζ = 1/2": [40, 41, 47, 50, 61, 66, 73, 78, 85, 92, 104, 117, 119, 123, 138, 142, 146, 152, 171, 171, 187, 198, 206, 208, 211, 217, 222, 222, 228, 230, 250, 254, 260, 264, 275, 279, 293, 298, 306, 306, 336, 346]}, "(0, 0, ζ)": {"ζ = 0": [0, 0, 0, 48, 48, 57, 61, 61, 65, 92, 94, 94, 100, 100, 163, 163, 168, 174, 174, 195, 198, 198, 200, 208, 208, 210, 210, 215, 215, 233, 233, 251, 256, 256, 281, 281, 290, 309, 309, 311, 340, 352], "ζ = 3/4*": [24, 24, 47, 47, 55, 58, 65, 65, 70, 92, 92, 95, 105, 105, 152, 152, 156, 174, 174, 194, 198, 198, 202, 207, 207, 213, 216, 216, 218, 234, 234, 254, 256, 256, 279, 279, 292, 308, 308, 308, 338, 353], "ζ = 3/2": [34, 34, 47, 47, 52, 69, 69, 70, 87, 94, 94, 108, 108, 115, 127, 142, 142, 174, 174, 196, 197, 197, 205, 207, 207, 211, 221, 221, 221, 234, 234, 258, 258, 258, 275, 275, 294, 303, 307, 307, 337, 355]}}, "density_of_states": {"bin_width_cm-1": 20, "percent_of_modes": [0, 3, 9, 8, 5, 7, 3, 6, 6, 5, 12, 8, 6, 7, 4, 6, 1, 3]}, "mean_frequency_cm-1": 180, "mean_frequency_by_element_cm-1": {"Ag": 67, "Y": 146, "Bi": 82, "S": 224}, "debye_temperature_of_the_mean_frequency_K": 346, "widest_gap_cm-1": 24, "branch_groups": [{"branches": 34, "range_cm-1": [0, 266], "kinetic_energy_percent": {"S": 50, "Y": 32}}, {"branches": 6, "range_cm-1": [274, 312], "kinetic_energy_percent": {"S": 85, "Y": 14}}, {"branches": 2, "range_cm-1": [336, 355], "kinetic_energy_percent": {"S": 87, "Y": 12}}], "zero_point_energy_meV_per_atom": 33.6, "vibrational_free_energy_meV_per_atom": {"50 K": 33, "100 K": 29, "200 K": 9, "298 K": -21, "600 K": -155, "1000 K": -391}, "vibrational_entropy_J_per_K_mol_atoms": {"50 K": 4.5, "100 K": 12.0, "200 K": 24.7, "298 K": 33.5, "600 K": 50.3, "1000 K": 62.9}, "isochoric_heat_capacity_J_per_K_mol_atoms": {"50 K": 7.2, "100 K": 14.8, "200 K": 21.2, "298 K": 23.1, "600 K": 24.5, "1000 K": 24.8}, "isochoric_specific_heat_at_298_K_J_per_g_K": 0.348, "mean_on_site_force_constant_N_per_m": {"Ag": 35, "Y": 143, "Bi": 119, "S": 105}, "rms_displacement_along_one_axis_at_298_K_Å": {"Ag": 0.148, "Y": 0.106, "Bi": 0.11, "S": 0.11}, "rms_displacement_along_one_axis_at_0_K_Å": {"Ag": 0.052, "Y": 0.043, "Bi": 0.037, "S": 0.054}, "rms_displacement_by_axis_at_298_K_Å": {"Ag": {"c": 0.133, "perpendicular to c": 0.156}, "Y": {"c": 0.11, "perpendicular to c": 0.104}, "Bi": {"c": 0.096, "perpendicular to c": 0.116}, "S": {"c": 0.11, "perpendicular to c": 0.109}}}, "structure": {"cell": {"a": 7.982, "c": 19.795}, "sites": [["Ag", "3a", 0, 0, 0], ["Y", "3a", 0, 0, 0.2557], ["Y", "9b", 0.1708, 0.8292, 0.4626], ["Bi", "3a", 0, 0, 0.6383], ["S", "3a", 0, 0, 0.3885], ["S", "3a", 0, 0, 0.871], ["S", "9b", 0.1599, 0.8401, 0.7172], ["S", "9b", 0.1748, 0.8252, 0.2074]], "relaxed_in": "r²SCAN+rVV10", "starting_structure": "a calculated one from the Alexandria database"}, "ground_state": {"method": "r²SCAN+rVV10", "program": "dft", "energy_above_hull_meV_per_atom": 63, "magnetic_order": "none"}, "notes_on_the_results": {"notes": ["The zone's boundary is listed only where a wave doubles the cell. The softest mode there has 44% of its kinetic energy on Bi, 21% on Y, 21% on S and 14% on Ag, and moves the atoms mostly perpendicular to c. Bi moves furthest."]}, "run_times": {"this_property": ["r²SCAN+rVV10 single point (14 atoms, 4×4×4 k-mesh): 17 s on 4 vCPUs (AMD EPYC).", "r²SCAN+rVV10 single point, 83 runs: from 9 s (14 atoms, 4×4×4 k-mesh) to 32 s (28 atoms, 32 k-points) on 16 vCPUs, summing to 27 min.", "r²SCAN DFPT permittivity and Born charges with their ground state (14 atoms, 50 k-points, further k-points of its own for the field's response): 22 s on 16 vCPUs (AMD EPYC).", "phonopy, phonon spectrum and thermal properties from given force constants (14 atoms): 3 s on 4 vCPUs (AMD EPYC).", "phonopy, phonon density of states from given force constants (14 atoms): 2 s on 4 vCPUs (AMD EPYC).", "phonopy, phonon dispersion from given force constants (14 atoms): 1 s on 4 vCPUs (AMD EPYC).", "Together these used 7.4 vCPU-hours."]}}